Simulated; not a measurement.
{"material": "amorphous Al₅₅Zr₂₉Si₁₆ oxynitride with 22% N", "family": "amorphous high-κ oxides", "design": {"base": "Al", "second": "Si", "second_percent": 16, "third": "Zr", "third_percent": 29, "fourth": null, "fourth_percent": 0, "nitrogen": 22}, "nominal_atomic_percent": {"Al": 21.53, "N": 13.39, "O": 47.46, "Si": 6.26, "Zr": 11.35}, "method": "One cell of this glass, which learned potentials quenched from the melt and DFT then relaxed. One cell's values scatter about the glass's. Springs kept the hot anions from pairing. So fast a quench leaves more disorder than a real glass has, and the composition may really crystallise or unmix. VASP then calculated the cells in r²SCAN+rVV10 at one k-point, without spin. A cell counts as relaxed if no force is over 0.15 eV/Å. A learned potential proposes how the ions follow a strain or a field, and directions in which it slides are pinned. That can leave one cell's modulus a fifth too high. The moduli are Voigt's averages, an upper bound. Neighbours are counted within 1.32 times the cation's usual distance to its three nearest anions, and their means are over the cations. The mean bond length averages each kind of bond's median. The formation energy is from the elements' crystals and molecules, whose runs had their own cutoff and k-meshes, with no correction. The electrons' responses are plain r²SCAN's. The spectrum is of independent electrons on a finer mesh, with the empty bands raised by HSE06's shift. Tauc's line is fitted where α is 30,000 to 200,000 per cm, and no gap is given where it ends well below the cells' lowest transitions. The index is at 633 nm, from ε∞ in a finite field, with that spectrum's dispersion.", "check_against_measurements": {"summary": "Against measurements on dense films and bulk glasses of oxides and oxynitrides, this method's mean error, and its root-mean-square error in a change, were: density 1% low and 5% (45 cases); Young's modulus 18% low and 21% (29 cases); index 1% high and 3% (34 cases); dielectric constant κ 3% low and 37% (76 cases); Tauc gap 13% low and 23% (31 cases, and 1 with no value). Over amorphous materials of all sorts, they were 1% high and 2% for 50 bond lengths, and 1% high and 13% for 53 coordination numbers. No formation energy or thermal conductivity was compared.", "properties": {"density": {"bar": "met", "least_change_taken_as_resolved": "12%"}, "Young's modulus": {"bar": "missed, with an error in a change of 21% (23% among films), against a bar of 11% and 64% for predicting no change", "least_change_taken_as_resolved": "26%"}, "refractive index": {"bar": "missed, with an error in a change of 4.1% among films, against a bar of 3.5% and 19% for predicting no change", "least_change_taken_as_resolved": "7%"}, "dielectric constant κ": {"bar": "missed, with an error in a change of 37% (45% among films), against a bar of 15% and 90% for predicting no change", "least_change_taken_as_resolved": "57%"}, "Tauc gap": {"bar": "missed, with an error in a change of 23%, against a bar of 9% and 39% for predicting no change", "least_change_taken_as_resolved": "26%"}, "mean bond length": {"bar": "missed, with an error in a change of 2.7% among films, against a bar of 2% and 22% for predicting no change", "least_change_taken_as_resolved": "4%"}, "mean coordination number": {"bar": "missed, with an error in a change of 13% (15% among films), against a bar of 10% and 69% for predicting no change", "least_change_taken_as_resolved": "17%"}}}, "atoms_in_the_cell": {"Al": 21, "N": 13, "O": 46, "Si": 6, "Zr": 11}, "density_g_per_cm3": 3.873, "youngs_modulus_gpa": 142.579, "mean_coordination": 4.816, "mean_bond_length_angstrom": 1.923, "formation_energy_ev_per_atom": -2.834, "static_dielectric_constant": 13.154, "refractive_index": 1.961, "tauc_gap_ev": 4.341, "bulk_modulus_gpa": 128.4, "shear_modulus_gpa": 54.216, "electronic_dielectric_constant": 3.725, "hse06_gap_between_levels_at_gamma_ev": 4.677, "failures": [], "structure_from_the_learned_potential": {"cubic_cell_side_angstrom": 10.451, "positions_angstrom": {"Al": [[9.01, 0.733, 6.91], [4.655, 8.737, 10.32], [2.416, 0.504, 3.516], [4.705, 1.153, 1.547], [3.027, 6.815, 2.341], [6.476, 6.519, 4.005], [0.805, 4.769, 1.422], [2.002, 8.172, 10.301], [3.794, 5.825, 5.374], [7.136, 1.834, 2.886], [10.435, 10.395, 9.341], [3.358, 4.011, 2.971], [8.388, 4.662, 0.553], [9.028, 6.505, 5.636], [9.048, 8.039, 0.434], [3.257, 2.842, 5.719], [5.924, 3.72, 4.664], [3.351, 5.871, 8.745], [1.387, 1.869, 1.522], [0.722, 2.099, 5.829], [5.854, 4.27, 1.75]], "N": [[6.01, 8.824, 8.829], [0.486, 8.565, 4.206], [3.16, 9.31, 9.375], [5.034, 2.693, 5.895], [9.305, 8.41, 2.206], [5.287, 8.834, 5.698], [9.605, 4.034, 1.783], [7.518, 9.945, 6.907], [5.69, 7.98, 3.18], [0.331, 1.521, 0.035], [10.197, 7.207, 6.777], [8.374, 0.19, 9.588], [1.201, 6.496, 2.129]], "O": [[8.384, 4.869, 5.752], [4.773, 2.85, 0.743], [3.817, 4.253, 9.038], [10.425, 4.611, 7.973], [5.795, 0.764, 2.876], [3.024, 4.366, 4.719], [7.647, 9.789, 4.264], [2.294, 1.587, 4.888], [7.008, 5.158, 3.042], [7.181, 8.023, 0.696], [1.847, 6.743, 9.203], [10.158, 0.507, 5.462], [3.017, 1.164, 1.954], [1.448, 0.622, 8.338], [4.024, 5.372, 2.065], [0.781, 0.755, 2.799], [1.875, 3.476, 2.191], [3.465, 9.651, 3.732], [2.539, 8.843, 6.571], [2.021, 2.943, 6.951], [10.401, 3.192, 4.729], [5.007, 3.343, 3.154], [3.644, 6.345, 7.039], [3.195, 1.817, 9.522], [8.367, 0.722, 2.187], [7.806, 5.657, 8.193], [8.554, 3.461, 9.632], [9.169, 6.247, 0.062], [5.497, 5.459, 5.068], [1.246, 4.294, 10.221], [3.329, 8.003, 1.072], [5.711, 2.332, 8.807], [4.103, 0.337, 7.521], [6.635, 5.188, 0.39], [0.295, 8.746, 10.179], [10.081, 2.18, 7.407], [7.454, 2.823, 4.258], [9.951, 9.859, 7.715], [8.499, 8.059, 8.998], [9.64, 6.217, 3.965], [7.748, 2.082, 6.889], [5.304, 10.09, 0.807], [7.175, 2.914, 1.495], [3.436, 7.138, 4.191], [7.532, 7.428, 5.286], [4.618, 6.932, 9.398]], "Si": [[7.6, 9.44, 8.596], [2.982, 0.374, 8.694], [6.996, 9.012, 5.57], [4.448, 8.521, 4.23], [4.45, 2.909, 9.601], [0.009, 7.375, 3.052]], "Zr": [[1.085, 2.913, 8.834], [8.57, 3.849, 7.53], [4.226, 8.453, 7.512], [8.709, 1.788, 0.335], [6.822, 9.343, 2.197], [5.856, 1.351, 7.071], [9.705, 10.076, 3.511], [10.242, 6.48, 8.625], [9.046, 4.148, 3.76], [6.772, 6.768, 9.488], [0.657, 8.954, 6.233]]}}, "structure_relaxed_by_dft": {"cubic_cell_side_angstrom": 10.444, "positions_angstrom": {"Al": [[8.991, 0.744, 6.9], [4.654, 8.728, 10.308], [2.404, 0.492, 3.515], [4.696, 1.143, 1.544], [3.043, 6.805, 2.332], [6.481, 6.512, 4.01], [0.814, 4.773, 1.418], [2.005, 8.167, 10.299], [3.788, 5.81, 5.374], [7.123, 1.841, 2.876], [10.427, 10.394, 9.332], [3.366, 3.991, 2.967], [8.373, 4.662, 0.568], [9.037, 6.514, 5.626], [9.04, 8.03, 0.436], [3.259, 2.826, 5.72], [5.932, 3.714, 4.67], [3.344, 5.861, 8.745], [1.38, 1.87, 1.518], [0.722, 2.104, 5.833], [5.832, 4.287, 1.752]], "N": [[6.004, 8.815, 8.824], [0.476, 8.577, 4.219], [3.156, 9.312, 9.373], [5.041, 2.679, 5.892], [9.309, 8.424, 2.203], [5.282, 8.819, 5.7], [9.607, 4.039, 1.786], [7.506, 9.944, 6.898], [5.696, 7.974, 3.185], [0.331, 1.517, 0.027], [10.207, 7.207, 6.781], [8.359, 0.201, 9.579], [1.21, 6.503, 2.123]], "O": [[8.383, 4.883, 5.751], [4.761, 2.838, 0.75], [3.823, 4.247, 9.034], [10.418, 4.609, 7.952], [5.789, 0.759, 2.874], [3.032, 4.346, 4.712], [7.638, 9.795, 4.263], [2.291, 1.567, 4.898], [7.003, 5.155, 3.036], [7.173, 8.001, 0.707], [1.845, 6.744, 9.195], [10.145, 0.526, 5.46], [3.008, 1.151, 1.951], [1.438, 0.61, 8.3], [4.039, 5.354, 2.056], [0.774, 0.762, 2.798], [1.885, 3.477, 2.18], [3.455, 9.631, 3.727], [2.543, 8.81, 6.558], [2.024, 2.945, 6.949], [10.414, 3.201, 4.723], [5.019, 3.334, 3.156], [3.636, 6.324, 7.037], [3.182, 1.814, 9.502], [8.35, 0.72, 2.183], [7.798, 5.66, 8.187], [8.548, 3.472, 9.63], [9.16, 6.24, 0.066], [5.497, 5.452, 5.072], [1.254, 4.305, 10.209], [3.342, 7.99, 1.064], [5.707, 2.315, 8.804], [4.091, 0.334, 7.501], [6.62, 5.185, 0.389], [0.299, 8.743, 10.173], [10.071, 2.183, 7.402], [7.461, 2.82, 4.251], [9.913, 9.856, 7.714], [8.486, 8.058, 9.007], [9.641, 6.227, 3.955], [7.739, 2.09, 6.89], [5.305, 10.081, 0.799], [7.17, 2.919, 1.482], [3.443, 7.115, 4.177], [7.536, 7.429, 5.279], [4.602, 6.933, 9.392]], "Si": [[7.59, 9.438, 8.59], [2.972, 0.37, 8.675], [6.988, 9.009, 5.566], [4.446, 8.508, 4.23], [4.445, 2.898, 9.598], [0.02, 7.387, 3.045]], "Zr": [[1.087, 2.916, 8.826], [8.558, 3.856, 7.526], [4.223, 8.43, 7.507], [8.694, 1.79, 0.335], [6.818, 9.341, 2.195], [5.855, 1.328, 7.069], [9.685, 10.086, 3.518], [10.241, 6.471, 8.628], [9.052, 4.155, 3.758], [6.759, 6.762, 9.486], [0.652, 8.964, 6.25]]}}, "run_times": ["melt and quench on the learned potential PET-MAD-S 1.6 (with VASP's single points, to correct its pressure), 6 runs (97 atoms): 2,854 to 3,010 s each on 4 vCPUs (Intel Xeon).", "r²SCAN+rVV10 relaxation in VASP, 6 runs (97 atoms): 163 to 582 s each on 16 vCPUs (AMD EPYC, Intel Xeon).", "r²SCAN response to a field in VASP, 4 runs (97 atoms): 814 to 1,372 s each on 16 vCPUs (AMD EPYC, Intel Xeon).", "r²SCAN+rVV10 force constants in VASP, 4 runs (97 atoms): 406 to 808 s each on 16 vCPUs (AMD EPYC).", "r²SCAN+rVV10 elastic constants in VASP, 6 runs (97 atoms): 509 to 1,161 s each on 16 vCPUs (AMD EPYC, Intel Xeon).", "HSE06 levels in VASP, 4 runs (97 atoms): 140 to 175 s each on 16 vCPUs (AMD EPYC, Intel Xeon).", "r²SCAN optical spectrum in VASP, 4 runs (97 atoms): 318 to 655 s each on 16 vCPUs (AMD EPYC, Intel Xeon)."]}